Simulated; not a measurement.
{"material": "amorphous Ge₈In₅Se₈₇", "nominal_atomic_percent": {"Ge": 8.0, "In": 5.0, "Se": 87.0}, "how_its_cells_were_made": "A learned potential (a NEP) cooled 6 melts of about 100 atoms (starting temperature 1200 K) at 0.7 K/ps, under 0.3 GPa, and another, PET-MAD, annealed them. VASP, in r²SCAN+rVV10 without spin, then relaxed each glass's atoms and volume at 0 K. The melts were cooled under a load, which was chosen to bring six trial glasses near their measured densities. So fast a quench leaves more disorder than a real glass has, and the composition may really crystallise or unmix.", "cell": "Number 5 of 6. One cell's values scatter about the glass's.", "atoms_in_the_cell": {"Ge": 8, "In": 4, "Se": 85}, "structure": {"method": "A learned potential's quench, last relaxed in r²SCAN+rVV10 by our DFT code.", "cubic_cell_side_angstrom": 14.354, "positions_angstrom": {"Ge": [[2.03, 2.62, 0.83], [7.36, 5.39, 1.49], [6.99, 6.96, 9.07], [7.0, 11.28, 12.78], [9.45, 13.53, 7.77], [4.18, 1.22, 3.32], [0.02, 8.8, 12.13], [10.28, 10.35, 7.05]], "In": [[2.4, 6.2, 13.13], [0.57, 14.04, 12.4], [3.08, 1.51, 11.14], [9.11, 13.93, 13.77]], "Se": [[5.5, 12.02, 5.35], [7.84, 7.5, 11.25], [2.28, 12.05, 12.76], [13.21, 3.87, 1.95], [5.33, 8.38, 11.58], [5.75, 4.92, 5.02], [9.95, 4.78, 6.19], [7.17, 10.67, 4.43], [9.71, 3.21, 10.63], [2.46, 7.62, 3.14], [2.42, 6.75, 5.34], [5.65, 10.67, 10.86], [7.32, 8.37, 7.16], [9.36, 6.34, 0.56], [4.68, 7.48, 9.42], [6.15, 8.96, 3.18], [12.64, 10.06, 6.8], [4.55, 10.83, 7.22], [11.5, 4.92, 8.08], [7.37, 3.6, 10.54], [3.89, 2.02, 5.58], [2.12, 14.31, 3.35], [0.89, 4.22, 13.92], [3.91, 0.01, 6.81], [9.53, 2.45, 1.2], [4.94, 5.55, 13.1], [11.33, 13.38, 9.25], [9.52, 8.21, 6.35], [2.27, 10.96, 6.74], [11.37, 2.63, 14.09], [12.56, 1.31, 6.53], [9.17, 13.14, 1.91], [0.4, 1.97, 2.46], [10.21, 7.46, 2.42], [12.58, 12.01, 2.03], [9.66, 9.79, 2.14], [5.95, 12.99, 14.08], [5.21, 9.98, 1.3], [2.49, 8.5, 0.04], [9.24, 11.73, 12.36], [12.25, 9.81, 11.64], [9.51, 10.73, 9.28], [4.01, 3.87, 10.73], [1.49, 4.66, 8.21], [6.85, 0.53, 12.99], [5.24, 6.33, 0.99], [10.64, 4.75, 12.11], [7.65, 5.73, 3.88], [12.63, 13.44, 13.41], [7.31, 4.67, 8.46], [4.69, 6.86, 5.92], [6.91, 9.3, 14.1], [1.96, 12.61, 1.67], [1.49, 12.64, 8.27], [0.53, 1.47, 6.48], [13.2, 6.29, 7.28], [11.59, 10.38, 3.36], [10.93, 8.2, 12.68], [7.72, 12.27, 8.79], [7.13, 1.74, 6.22], [2.72, 0.77, 13.81], [0.13, 11.42, 9.69], [11.93, 1.29, 8.79], [7.4, 1.9, 3.87], [3.71, 3.77, 8.4], [11.87, 2.83, 3.61], [0.89, 3.77, 6.14], [0.66, 1.16, 10.36], [9.98, 12.32, 5.77], [1.75, 10.4, 11.18], [0.17, 8.93, 0.09], [3.99, 3.23, 2.05], [11.39, 5.03, 4.44], [9.25, 1.5, 7.28], [3.08, 9.83, 3.63], [6.24, 0.07, 2.97], [1.07, 11.0, 3.09], [5.63, 0.28, 8.51], [4.5, 13.81, 10.37], [13.14, 8.38, 8.36], [11.25, 13.89, 2.63], [11.24, 0.76, 12.45], [10.33, 6.86, 10.8], [7.39, 3.21, 0.47], [0.77, 6.84, 11.11]]}}, "density": {"method": "The volume that VASP's r²SCAN+rVV10 gave after the learned potential's quench.", "known_error": "It was about 4% under the measured density in 32 chalcogenide glasses and films.", "g_per_cm3": 4.35}, "thermal_conductivity": {"method": "Calculated by the harmonic theory of Allen and Feldman, in r²SCAN+rVV10 without spin, by our plane-wave PAW DFT code. That relaxed the cell's atoms again at its volume, to 0.003 eV/Å, and found its force constants by perturbation theory, at 300 eV and Γ. They were interpolated to 4×4×4 wavevectors, with the long-ranged forces of the Born charges. A mode's diffusivity sums its couplings to the others by the heat flux, and we gave that sum's delta function a Gaussian's standard deviation of 0.36 meV, which is four spacings of the lower half of the modes. The modes have Bose–Einstein statistics, and the structure is frozen at every temperature. Anharmonicity, the long free paths of sound waves, any electrons' heat and a film's interfaces are left out.", "known_error": "It usually reads low, and it failed its check on changes. For about 35 chalcogenide glasses and films at room temperature, it gave a median of about 0.75 of the measured value, and 0.6 to 1.15 for eight in ten. Most bulk selenides read about 0.7, as did Ge₂Sb₂Te₅, the best-measured film, while one laboratory's films and two Te-rich glasses mostly read high. It followed the changes among bulk Ge–Ga–Se glasses, but among like tellurides it did worse than assuming none. Other temperatures are unchecked, and many such glasses soften or crystallise below 600 K.", "at_300_k_w_per_m_k": 0.148, "along_x_y_and_z_at_300_k_w_per_m_k": [0.143, 0.171, 0.13], "by_temperature_w_per_m_k": {"100 K": 0.137, "150 K": 0.143, "200 K": 0.146, "250 K": 0.147, "300 K": 0.148, "400 K": 0.149, "500 K": 0.149, "600 K": 0.149}}, "dielectric_response": {"method": "Perturbation theory in r²SCAN+rVV10 by our DFT code, on one shifted k-point, with the ions' part from the harmonic modes at Γ. One soft mode can dominate that part in a cell.", "known_error": "These weren't checked against measurements, and defect levels in a quenched cell's gap can inflate them. In 99 chalcogenide cells the electronic constant was a median 6% above that of a method in VASP, and the static one 9%. In this cell, the program warned that the k-points may be too few for this response.", "electronic_dielectric_constant": 7.95, "static_dielectric_constant": 11.5, "mean_born_charges_e": {"Ge": 2.46, "In": 2.84, "Se": -0.36}}, "run_times": ["r²SCAN+rVV10 relaxation, perturbation theory with a field and Allen–Feldman sums in our DFT code (97 atoms): 1,064 s on 16 vCPUs (AMD EPYC)."]}